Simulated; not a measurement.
{"formula": "ZrSnS3", "space_group": "Pnma", "property": "point defect", "of": {"defect": "Sb on Sn's site"}, "method": {"name": "HSE06 supercell at one k-point, with the atoms held where r²SCAN+rVV10 left them after a search in PBEsol, and corrected for its size", "program": "VASP 6.6.1, with our DFT code for the band gap and the permittivities, and pydefect 0.10.1 for the correction"}, "notes": ["Charges from +1 to −1 were calculated, in a supercell of 60 atoms whose images lie 10.0 Å apart. There, at one mean-value k-point, away from Γ, VASP relaxed ten defect structures with PBEsol, and then, with r²SCAN+rVV10, the best at each charge that the defect held. A relaxation stops, often at its first step in the second functional, once it is predicted to gain under 4 meV more in the first or 8 meV in the second, and that gain is counted. One that runs out of steps may have up to 50 meV left. The size correction (after Kumagai and Oba) uses a static permittivity of 16 to 31 by axis.", "Only the nearest neighbours are listed, so longer bonds may be left out.", "The remaining notes are on the crystal's structure and ground state.", "The gap in r²SCAN+rVV10 is typically 20 to 30% too narrow, by our tests."], "caution": "Some of these results are doubtful; see the notes after them.", "values": {"host_band_gap_eV": 1.52, "stable_charges": [1, 0], "further_charges_may_be_stable": true, "transition_levels": [{"charges": "+1/0", "above_valence_band_eV": null, "below_conduction_band_eV": null}]}, "structure": {"cell": {"a": 9.303, "b": 3.728, "c": 13.83}, "sites": [["Zr", "4c", 0.1622, 0.25, 0.0484], ["Sn", "4c", 0.0445, 0.25, 0.6715], ["S", "4c", 0.0113, 0.25, 0.8921], ["S", "4c", 0.1702, 0.25, 0.4928], ["S", "4c", 0.2719, 0.25, 0.2167]], "relaxed_in": "r²SCAN+rVV10", "starting_structure": "a measured one from the Crystallography Open Database"}, "ground_state": {"method": "r²SCAN+rVV10", "program": "our DFT code", "energy_above_hull_meV_per_atom": 0, "magnetic_order": "none"}, "notes_on_the_results": {"notes": ["VASP then ran HSE06 on two of the defect's structures and on the perfect cell, with the atoms held. Those are the states that were stable in r²SCAN or might become so, and the hybrid hasn't tested any other charge. The valence-band top is the perfect cell's highest level, moved by r²SCAN's step from its k-point to the true top, and the gap of 1.5 eV is HSE06's by our DFT code. These values leave out spin–orbit coupling, which hardly changes the ground state's gap.", "A carrier is widely spread in the hybrid. In so small a cell its exchange with itself and the size correction then make its level too deep, so that isn't settled.", "As the Fermi level rises through the gap, the defect's charge goes from +1 to 0. (+1/0) isn't settled, and came out 1.48 eV above the valence-band top and 0.04 eV below the conduction-band bottom. No negative state was found to be stable in the gap (but no starting structure put a second electron into the first one's distortion).", "Counting from the valence-band top, the study from r²SCAN+rVV10's energies, in the same gap, has (+1/0) at 1.39 eV. That study's energy at a charge of 0 isn't plain r²SCAN's, whose self-interaction tends to spread a carrier. The trapped electron's energy is taken from its orbital, as calculated in the same structure without that carrier. Not all of that study's levels are settled.", "At a charge of +1, it has 4 S at 2.47 to 2.99 Å, where Sn had 4 S at 2.60 to 3.07 Å. At a charge of 0, with one unpaired electron and 60% of the atoms' spin on two Zr, it has 4 S at 2.47 to 3.04 Å, where Sn had 4 S at 2.60 to 3.07 Å.", "At a charge of 0 a carrier has a wide orbital, which in so small a cell gains up to 0.09 eV too much by exchange with itself, so it may be bound that much less.", "At a charge of −1 the extra electrons spread widely from each of the search's usual starting structures that settled in PBEsol, whose conduction band lies too low. So four distorted starting structures were relaxed again at a k-point where that band lies 0.23 eV higher. The lowest structure that kept those electrons localised gave no such state back at the usual k-point, with its atoms held. A DX centre isn't ruled out."], "on_the_method": {"known_error": "Twenty donors' levels were 0.13 eV from measured ones on average, but the eight deeper than 0.1 eV were 0.3 off and the worst 1.2."}}, "run_times": {"this_property": ["Our DFT code, r²SCAN single point, 2 runs (20 atoms): 8 s (20 k-points) and 48 s (84 k-points) on 4 vCPUs.", "Our DFT code, r²SCAN single point with band energies (20 atoms, 20 k-points, bands at 93 k-points): 15 s on 16 vCPUs (AMD EPYC).", "Our DFT code, r²SCAN single point with band energies (20 atoms, 20 k-points, bands at 14 k-points): 28 s on 4 vCPUs (Intel Xeon).", "Our DFT code, HSE06 single point with band energies (20 atoms, 32 k-points, bands at 3 k-points): 2.9 min on 32 vCPUs (AMD EPYC).", "Our DFT code, r²SCAN single point with band energies (20 atoms, 48 k-points, bands at 4 k-points): 16 s on 4 vCPUs (AMD EPYC).", "Our DFT code, r²SCAN DFPT Γ-point phonons, permittivity and Born charges with their ground state (20 atoms, 60 k-points, further k-points of its own for the field's response): 2.4 min on 16 vCPUs (AMD EPYC).", "pydefect, finite-size charge corrections, 14 runs: 2 to 4 s each on 4 vCPUs (AMD EPYC), summing to 38 s.", "Its runs, timed or not, include those on the perfect crystal, and the semilocal search for the defect's structures."]}}